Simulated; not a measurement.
{"formula": "ScHfIrZn", "space_group": "F-43m", "property": "relaxed structure and formation energy", "method": {"name": "r²SCAN", "program": "dft", "known_error": "On alloys and other crystals with few anions or none in our tests, it missed measured formation enthalpies by 0.05 eV per atom and volumes by 1.5% on average. Its competing phases and elements may have used any of our builds. Put on one zero, their energies agreed within 0.13 meV per atom in nine of ten, but about one magnetic run in fifty ended in another state."}, "notes": ["A learned potential took the relaxation's first steps, and DFT finished it. No distortion of lower symmetry was looked for, except any that an order of spins or orbitals brings, so the crystal may be unstable against one.", "The values with spin–orbit coupling rest on a further run, with no atom moved. All the others leave it out.", "The hull is built from a list of measured and predicted phases of these elements, in the same method. Most of those were relaxed by a learned potential and then loosely by DFT, which in a few left the potential's cell as it was.", "In our tests the cohesive energies of 22 transition metals missed by 0.4 eV per atom on average, and a compound carries its elements' errors in proportion.", "The states at the Fermi level are averaged over about 0.1 eV.", "The formation energy is relative to hcp Sc (ferromagnetic in r²SCAN, unlike the real metal; the moments lower that metal by about 40 meV per Sc atom), hcp Hf, fcc Ir and hcp Zn.", "Our list of phases has no other structure of this formula, so none was compared."], "values": {"formation_energy_eV_per_atom": -0.707, "energy_above_hull_meV_per_atom": 49, "cohesive_energy_eV_per_atom": 5.45, "band_gap_eV": 0.0, "states_at_fermi_level_per_eV_per_atom": 0.39, "unenhanced_sommerfeld_coefficient_mJ_per_K2_per_mol_of_atoms": 0.91, "density_g_per_cm3": 11.42, "volume_Å3_per_atom": 17.48, "magnetic_order": "none", "formation_energy_with_spin_orbit_eV_per_atom": -0.71, "band_gap_with_spin_orbit_eV": 0.0, "states_at_fermi_level_with_spin_orbit_per_eV_per_atom": 0.39, "dimensions_of_bonding": 3, "is_polar": false, "nearest_neighbours_Å": {"Hf–Ir": 2.83, "Sc–Ir": 2.83, "Sc–Zn": 2.83}, "neighbours": {"Sc": "4 Ir at 2.83 Å, 4 Zn at 2.83 Å and 6 Hf at 3.27 Å", "Hf": "4 Ir at 2.83 Å, 4 Zn at 2.83 Å and 6 Sc at 3.27 Å", "Ir": "4 Hf at 2.83 Å, 4 Sc at 2.83 Å and 6 Zn at 3.27 Å", "Zn": "4 Sc at 2.83 Å, 4 Hf at 2.83 Å and 6 Ir at 3.27 Å"}, "lowest_mixture_of_other_formulas": [{"formula": "Sc2Hf2Ir3", "space_group": "R-3m", "share_of_atoms": 0.438, "formation_energy_eV_per_atom": -1.031, "structure_is_from": "Alexandria"}, {"formula": "ScZn2", "space_group": "P6/mmm", "share_of_atoms": 0.375, "formation_energy_eV_per_atom": -0.407, "structure_is_by_analogy": true}, {"formula": "Hf2Ir", "space_group": "Pnma", "share_of_atoms": 0.188, "formation_energy_eV_per_atom": -0.812, "structure_is_from": "OQMD"}], "energy_above_that_mixture_meV_per_atom": 49}, "structure": {"cell": {"a": 6.54}, "sites": [["Sc", "4a", 0, 0, 0], ["Hf", "4b", 0.5, 0.5, 0.5], ["Ir", "4c", 0.25, 0.25, 0.25], ["Zn", "4d", 0.75, 0.75, 0.75]], "relaxed_in": "r²SCAN", "before_relaxation": {"source": "a calculated one from the Alexandria database", "space_group": "F-43m", "cell": {"a": 6.574}, "sites": [["Sc", "4a", 0, 0, 0], ["Hf", "4b", 0.5, 0.5, 0.5], ["Ir", "4c", 0.25, 0.25, 0.25], ["Zn", "4d", 0.75, 0.75, 0.75]]}}, "notes_on_the_results": {"notes": ["No lower state came from starting with parallel or opposed spins."]}, "run_times": {"relaxation_and_ground_state": ["The learned potential PET-MAD, first guess at the structure, which DFT may not use (4 atoms): 16 s on 4 vCPUs (AMD EPYC).", "r²SCAN single point, 7 runs: from 5 s (4 atoms, 8×8×8 k-mesh, light settings) to 19 s (8 atoms, 256 k-points, spin-polarised, light settings) on 4 vCPUs (AMD EPYC), summing to 71 s.", "r²SCAN relaxation, 2 runs (4 atoms, 4 steps): 9 s (8×8×8 k-mesh) and 21 s (15×15×15 k-mesh) on 4 vCPUs (AMD EPYC).", "r²SCAN single point with band energies (4 atoms, 9×9×9 k-mesh, bands at 108 k-points): 12 s on 4 vCPUs (AMD EPYC).", "r²SCAN single point with density of states (4 atoms, 2,000 k-points): 11 s on 4 vCPUs (AMD EPYC).", "r²SCAN+SOC single point with density of states (4 atoms, 2,000 k-points): 13 s on 16 vCPUs (AMD EPYC).", "Together these used 13 vCPU-minutes."]}}